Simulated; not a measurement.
{"formula": "Cu3VO4", "space_group": "I-42m", "property": "Raman spectrum", "method": {"name": "harmonic modes at Γ, from force constants, Born charges and Raman tensors by perturbation theory in r²SCAN, with Placzek's formula for a powder's areas at 532 nm and 300 K, off resonance", "program": "The DFT code, with our own scripts for the modes, their symmetries and their areas", "known_error": "In our tests on 40 insulators, half of 110 measured Raman lines were met within 1.4%, and nine in ten within 7%; none of those crystals had an imaginary mode at Γ."}, "notes": ["Strongest means of largest area. Widths aren't calculated, and a narrow line may stand taller.", "A mode whose frequency is imaginary or zero has no Raman strength.", "Only a few kinds of bond are examined in naming a mode's motion, so it may also stretch others.", "A negative frequency is an imaginary one.", "Wavevectors q are in the reciprocal axes of the conventional cell.", "The remaining notes are on the crystal's structure and ground state.", "A real form can lie above another if it is made at high pressure or temperature. DFT can also misrank two forms, as r²SCAN puts rutile above anatase, and hcp Co above bcc.", "r²SCAN binds monovalent Cu in oxides too weakly against divalent Cu and the metal, by about 0.1 eV for each Cu atom in our test against measurement. So it makes Cu₂O unstable against CuO and Cu, though the real one is stable.", "r²SCAN puts Cu's and Ag's filled d levels too high, so such a compound's gap is typically 0.8 to 1.5 eV too narrow, and can close."], "caution": "Some of these results are doubtful; see the notes after them.", "values": {"lines_allowed_by_symmetry": 14, "strongest_line_cm-1": null, "strongest_line_percent_of_area": null, "strongest_line_efficiency_1e-9_per_cm_per_sr": null, "total_efficiency_1e-9_per_cm_per_sr": null, "lines": [{"frequency_cm-1": -53, "symmetry": "B2", "area_percent_of_strongest": null, "kinetic_energy_and_motion": "Cu 79%"}, {"frequency_cm-1": -50, "symmetry": "E", "area_percent_of_strongest": null, "kinetic_energy_and_motion": "Cu 89%"}, {"frequency_cm-1": 49, "symmetry": "E", "area_percent_of_strongest": null, "kinetic_energy_and_motion": "Cu 73%, V 18%"}, {"frequency_cm-1": 62, "symmetry": "B1", "area_percent_of_strongest": null, "kinetic_energy_and_motion": "Cu 94%"}, {"frequency_cm-1": 168, "symmetry": "E", "area_percent_of_strongest": null, "kinetic_energy_and_motion": "Cu 60%, V 20%, O 20%"}, {"frequency_cm-1": 185, "symmetry": "B2", "area_percent_of_strongest": null, "kinetic_energy_and_motion": "Cu 57%, V 24%, O 19%"}, {"frequency_cm-1": 313, "symmetry": "B2", "area_percent_of_strongest": null, "kinetic_energy_and_motion": "O 84%; bends VO₄ groups"}, {"frequency_cm-1": 331, "symmetry": "E", "area_percent_of_strongest": null, "kinetic_energy_and_motion": "O 89%; turns VO₄ groups"}, {"frequency_cm-1": 349, "symmetry": "E", "area_percent_of_strongest": null, "kinetic_energy_and_motion": "O 83%; bends VO₄ groups"}, {"frequency_cm-1": 401, "symmetry": "A1", "area_percent_of_strongest": null, "kinetic_energy_and_motion": "O 100%; bends VO₄ groups"}, {"frequency_cm-1": 408, "symmetry": "B1", "area_percent_of_strongest": null, "kinetic_energy_and_motion": "O 94%; bends VO₄ groups"}, {"frequency_cm-1": 690, "symmetry": "A1", "area_percent_of_strongest": null, "kinetic_energy_and_motion": "O 100%; stretches V–O symmetrically"}, {"frequency_cm-1": 691, "symmetry": "E", "area_percent_of_strongest": null, "kinetic_energy_and_motion": "O 68%, V 32%; stretches V–O antisymmetrically"}, {"frequency_cm-1": 694, "symmetry": "B2", "area_percent_of_strongest": null, "kinetic_energy_and_motion": "O 69%, V 31%; stretches V–O antisymmetrically"}], "optical_modes_by_where_symmetry_allows_them": {"Raman": "2A1 + 2B1", "Raman and infrared": "4B2 + 6E", "neither Raman nor infrared": "A2"}, "mean_electronic_permittivity": 10.04}, "structure": {"cell": {"a": 4.535, "c": 8.928}, "sites": [["Cu", "2a", 0, 0, 0], ["Cu", "4d", 0, 0.5, 0.25], ["V", "2b", 0, 0, 0.5], ["O", "8i", 0.2242, 0.2242, 0.3866]], "relaxed_in": "r²SCAN", "starting_structure": "a calculated one from the Materials Project"}, "ground_state": {"method": "r²SCAN", "program": "dft", "energy_above_hull_meV_per_atom": 53, "magnetic_order": "none"}, "notes_on_the_results": {"notes": ["In r²SCAN the least direct gap is only 0.55 eV, under our limit of 0.7 eV, below which a response of third order depends strongly on the gap, and may not be converged. So the lines' areas are unsettled, and nothing that rests on them counts as a value.", "Its lines under 50 cm⁻¹ aren't counted among the strongest, in the shares or in the efficiencies. They lie close to the laser's own line, and their areas go nearly as the inverse square of an unsure frequency. As calculated, and in percent of the strongest line above 50 cm⁻¹, the area is 63 at 49 cm⁻¹.", "By the unsettled areas, the line of largest area above 50 cm⁻¹, at 690 cm⁻¹ and of symmetry A1, has an efficiency of 49044 × 10⁻⁹ per cm and steradian, and 81% of the area of all the transverse lines above 50 cm⁻¹. Together, they have 60349 × 10⁻⁹ per cm and steradian.", "In the vibration at 690 cm⁻¹, with the largest move of an atom taken as 0.1 Å, the first-order changes of length include +0.10 Å for V–O (1.76 Å long) and −0.04 Å for Cu–O (2.02 to 2.04 Å long).", "With a least direct gap of only 0.55 eV in r²SCAN, the Raman strengths are rough, and in our test a gap of 1.2 eV gave ZnO the wrong strongest line. They grow fast as a gap narrows, so any error in the gap shows in them, and a laser of 2.33 eV that is near the real gap, or above it, gives other strengths, by resonance.", "An imaginary frequency means that in r²SCAN the crystal would distort along that vibration. Moving the atoms along the vibration at 53i cm⁻¹ would lower the space group to Fmm2.", "Polar modes are given at their transverse frequencies, with only the Raman area that is scattered within about 15 cm⁻¹ of those. Their longitudinal and oblique waves scatter at other frequencies, up to 754 cm⁻¹, and are left out of the lines, the total and the shares.", "Its harmonic spectrum, by frozen waves, has a mode of 65i cm⁻¹ at q = (1/2, 0, 0), so the crystal may distort at 0 K, and all of this is for the undistorted structure.", "The remaining notes are on the crystal's structure and ground state.", "Another structure of this formula, one built by analogy with a form of Ag₃VO₄, in space group C2/c, lies 24 meV per atom below the crystal."]}, "run_times": {"this_property": ["r²SCAN DFPT Γ-point phonons, permittivity and Born charges with their ground state (8 atoms, 432 k-points, further k-points of its own for the field's response): 42 s on 16 vCPUs (AMD EPYC).", "r²SCAN DFPT Raman tensors and χ⁽²⁾ with their ground state (8 atoms, 5×5×5 k-mesh, 9×9×9 k-mesh for the density and further k-points of its own for the field's response): 93 s on 16 vCPUs (AMD EPYC).", "Together these used 36 vCPU-minutes."]}}